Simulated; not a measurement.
{"formula": "Sr8Ca2Mg", "space_group": "C2/m", "property": "Bader charges", "method": {"name": "r²SCAN, with Bader's analysis of the density", "program": "our DFT code", "known_error": "In our tests on over 100 crystals, our DFT code's and VASP's mean charges of an element differed by 0.01 e in the median, and by about 0.3 e at most, in perchlorates, where our DFT code's match a calculation with all the electrons."}, "notes": ["Sites are numbered by element in the order of the structure's list, and are given only where an element's atoms differ by 0.05 e or more.", "A Bader charge is not an oxidation state: in a salt it's usually smaller, and in an alloy it also counts how the atoms share the space.", "Our own script averages the atoms' charges, and gives any maximum of the density on a bond between two like atoms of a non-metal or metalloid to those atoms."], "caution": "Some of these results are doubtful; see the notes after them.", "values": {"mean_charges_e": null}, "structure": {"cell": {"a": 21.807, "b": 6.548, "c": 7.766, "beta": 90.82}, "sites": [["Sr", "4i", 0.0869, 0, 0.4144], ["Sr", "4i", 0.1659, 0, 0.9059], ["Sr", "4i", 0.2731, 0, 0.3534], ["Sr", "4i", 0.4624, 0, 0.2434], ["Ca", "4i", 0.3504, 0, 0.8166], ["Mg", "2a", 0, 0, 0]], "relaxed_in": "r²SCAN", "starting_structure": "a calculated one from the Alexandria database"}, "ground_state": {"method": "r²SCAN", "program": "our DFT code", "energy_above_hull_meV_per_atom": 41, "magnetic_order": "ferromagnetic", "kind_of_order_is_decided_in_this_method": false}, "notes_on_the_results": {"notes": ["A run for this analysis departs from the ground state's: a moment differs by 0.26 μB. So one of the two isn't converged, or they are in different states. For that reason its figures, which follow, don't count as the crystal's values.", "Bader charges, in e, as each element's mean: Sr +0.64, Ca −1.51 and Mg −2.13.", "Where an element's atoms differ, their charges by site are: Sr1 +0.59, Sr2 +0.66, Sr3 +0.55 and Sr4 +0.78.", "The atoms' regions have mean volumes, in Å³, of: Sr 39.9, Ca 79.6 and Mg 76.2.", "The remaining notes are on the crystal's structure and ground state.", "The magnetic order is undecided, since a rougher run with opposed spins, which are slight within the atomic spheres, ended near or below parallel spins and wasn't followed up. DFT often gives a metal weak moments that the real one lacks, so this one's may not be real."]}, "run_times": {"this_property": ["Our DFT code, r²SCAN single point with Bader charges, 2 runs (11 atoms, 192 k-points, spin-polarised): 3.4 to 4.2 min each on 16 vCPUs (AMD EPYC)."]}}